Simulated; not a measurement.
{"series": "Loss of hmds from As(hmds)Z2 as a radical, in the gas", "what_changes": "the ligand Z, which stays", "about": "These values are gathered from the members' own records, and the series may have further members that aren't given here. A pair of members is compared in the methods that have both. The methods disagree on it if two put it in opposite orders, each by more than any stated margin, and it's otherwise too close to tell if one is within that margin. Signs are counted likewise. A percentage is null where the mean size is within the margin. Agreement between methods doesn't show that they're right.", "quantities": [{"quantity": "the reaction's enthalpy at 298 K, in kJ/mol", "methods_and_checks": ["Single points, in Gaussian bases, on PBE0-D3(BJ) structures, with shared vibrational and spin–orbit terms. CCSD(T) is in a triple-zeta basis, with MP2's correction to quadruple zeta. A member may never have been made. The check that follows covers only the members that are marked as within it. On 36 measured main-group bond enthalpies (nearly all to H, halogens or alkyls, and none of them to Ga or In), ωB97M-V is off by a mean of 10 kJ/mol (3.1%), and passes the marks that were set beforehand."], "members": [{"member": "AsH2(hmds) (Z = H)", "ωB97M-V": 285.1, "PBE0-D3(BJ)": 279.0, "r²SCAN-D4": 259.6, "ωB97M(2)": 296.3, "CCSD(T)": 290.1}, {"member": "AsMe2(hmds) (Z = Me)", "ωB97M-V": 292.0, "PBE0-D3(BJ)": 283.6, "r²SCAN-D4": 264.0, "ωB97M(2)": 303.5, "CCSD(T)": 298.6}, {"member": "AsCl2(hmds) (Z = Cl)", "ωB97M-V": 311.0, "PBE0-D3(BJ)": 304.4, "r²SCAN-D4": 286.8, "ωB97M(2)": 323.4, "CCSD(T)": 317.7}, {"member": "As(hmds)3 (Z = hmds, bis(trimethylsilyl)amido)", "ωB97M-V": 245.4, "PBE0-D3(BJ)": 233.8, "r²SCAN-D4": 208.9, "ωB97M(2)": 246.8}], "agreement": {"margin": 4.0, "all methods": {"on_each_member's_sign": {"agree": 4, "disagree": 0}, "on_each_pair's_order": {"agree": 6, "disagree": 0}}, "PBE0-D3(BJ) against ωB97M-V": {"on_each_member's_sign": {"agree": 4, "disagree": 0}, "on_each_pair's_order": {"agree": 6, "disagree": 0}, "mean_difference": -8.18, "mean_absolute_difference_as_percent_of_the_mean_size": 2.9, "mean_absolute_difference_in_changes_between_members_as_percent_of_their_mean_size": 9.0}, "r²SCAN-D4 against ωB97M-V": {"on_each_member's_sign": {"agree": 4, "disagree": 0}, "on_each_pair's_order": {"agree": 6, "disagree": 0}, "mean_difference": -28.5, "mean_absolute_difference_as_percent_of_the_mean_size": 10.1, "mean_absolute_difference_in_changes_between_members_as_percent_of_their_mean_size": 19.3}, "ωB97M(2) against ωB97M-V": {"on_each_member's_sign": {"agree": 4, "disagree": 0}, "on_each_pair's_order": {"agree": 6, "disagree": 0}, "mean_difference": 9.12, "mean_absolute_difference_as_percent_of_the_mean_size": 3.2, "mean_absolute_difference_in_changes_between_members_as_percent_of_their_mean_size": 16.3}, "CCSD(T) against ωB97M-V": {"on_each_member's_sign": {"agree": 3, "disagree": 0}, "on_each_pair's_order": {"agree": 3, "disagree": 0}, "mean_difference": 6.1, "mean_absolute_difference_as_percent_of_the_mean_size": 2.1, "mean_absolute_difference_in_changes_between_members_as_percent_of_their_mean_size": 6.6}}}, {"quantity": "the length of the bond that breaks, in Å", "methods_and_checks": ["Relaxed in PBE0-D3(BJ), in the DFT code. On 33 measured gas-phase bond lengths, PBE0-D3(BJ) is off by a mean of 0.009 Å (0.5%), and passes the marks that were set beforehand."], "members": [{"member": "AsH2(hmds) (Z = H)", "PBE0-D3(BJ)": 1.86}, {"member": "AsMe2(hmds) (Z = Me)", "PBE0-D3(BJ)": 1.877}, {"member": "AsCl2(hmds) (Z = Cl)", "PBE0-D3(BJ)": 1.807}, {"member": "As(hmds)3 (Z = hmds, bis(trimethylsilyl)amido)", "PBE0-D3(BJ)": 1.885}]}]}